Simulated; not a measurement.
{"formula": "Ba2MgCu3Sn4", "space_group": "P-4m2", "property": "plasma frequency and Fermi velocity", "method": {"name": "r²SCAN", "program": "The DFT code and BoltzTraP2 26.3.1", "known_error": "In our tests on 28 metals, its plasma frequencies missed the measured ones by 13% in the median and were mostly too high, most of all in the magnets Fe and FeSn, at 1.7 and 2.6 times the measured."}, "notes": ["BoltzTraP2 interpolated the bands from 1350 irreducible k-points. The sums over the Fermi surface are at 300 K, without spin–orbit coupling. The plasma frequency is Drude's, unscreened. All electrons are taken to have one mean free path λ, which isn't calculated. Correlations that make electrons heavier are left out."], "values": {"plasma_frequency_eV": 4.43, "rms_fermi_velocity_1e5_m_per_s": 6.6, "resistivity_times_mean_free_path_1e-16_ohm_m2": 17.2, "lowest_plasma_frequency_eV": 3.24, "highest_plasma_frequency_eV": 4.92, "resistivity_times_mean_free_path_along_best_axis_1e-16_ohm_m2": 13.9, "resistivity_times_mean_free_path_along_worst_axis_1e-16_ohm_m2": 32.5}, "structure": {"cell": {"a": 4.662, "c": 11.375}, "sites": [["Ba", "2g", 0, 0.5, 0.253], ["Mg", "1a", 0, 0, 0], ["Cu", "1b", 0.5, 0.5, 0], ["Cu", "2g", 0, 0.5, 0.6247], ["Sn", "1c", 0.5, 0.5, 0.5], ["Sn", "1d", 0, 0, 0.5], ["Sn", "2g", 0, 0.5, 0.8608]], "relaxed_in": "r²SCAN", "starting_structure": "a calculated one from the Alexandria database"}, "ground_state": {"method": "r²SCAN", "program": "dft", "energy_above_hull_meV_per_atom": 69, "magnetic_order": "none"}, "notes_on_the_results": {"notes": ["The plasma frequency is 4.92 eV in the ab plane and 3.24 along c, with a root mean square of 4.43. On their own k-mesh, these sums have 0.43 states per eV and atom at the Fermi level.", "The resistivity times λ is 13.9 × 10⁻¹⁶ Ω m² in the ab plane and 32.5 along c, with a harmonic mean of 17.2."]}, "run_times": {"this_property": ["r²SCAN single point with band energies (10 atoms, 196 k-points, bands at 40 k-points): 31 s on 4 vCPUs (AMD EPYC).", "r²SCAN single point with band energies, 8 runs (10 atoms, 196 k-points): from 13 s (bands at 92 k-points) to 70 s (bands at 1,350 k-points) on 16 vCPUs (AMD EPYC), summing to 5.2 min.", "BoltzTraP2, band interpolation and Boltzmann transport, 5 runs (10 atoms, 5 bands): from 6 s (40 irreducible k-points) to 15 s (1,350 irreducible k-points) on 4 vCPUs (AMD EPYC), summing to 44 s.", "Together these used 89 vCPU-minutes."]}}